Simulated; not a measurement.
{"formula": "NbS2", "space_group": "P6_3mc", "property": "Bader charges", "method": {"name": "r²SCAN+rVV10, with Bader's analysis of the density", "program": "our DFT code", "known_error": "In our tests on over 100 crystals, our DFT code's and VASP's mean charges of an element differed by 0.01 e in the median, and by about 0.3 e at most, in perchlorates, where our DFT code's match a calculation with all the electrons."}, "notes": ["A Bader charge is not an oxidation state: in a salt it's usually smaller, and in an alloy it also counts how the atoms share the space.", "Our own script averages the atoms' charges, and gives any maximum of the density on a bond between two like atoms of a non-metal or metalloid to those atoms.", "Electrons between the atoms, as in an electride, count as an atom's unless the density has a maximum there.", "The remaining notes are on the crystal's structure and ground state.", "r²SCAN+rVV10 can give a metal moments that are too large, or that the real one lacks, and can choose the wrong order."], "caution": "The crystal's structure or ground state is in some doubt; see the notes after the results.", "structure": {"cell": {"a": 3.344, "c": 24.356}, "sites": [["Nb", "2b", "1/3", "2/3", 0], ["Nb", "2b", "1/3", "2/3", 0.2485], ["S", "2a", 0, 0, 0.0638], ["S", "2a", 0, 0, 0.4358], ["S", "2b", "1/3", "2/3", 0.6846], ["S", "2b", "1/3", "2/3", 0.8126]], "relaxed_in": "r²SCAN+rVV10", "starting_structure": "a calculated one from the Alexandria database"}, "values": {"mean_charges_e": {"Nb": 1.73, "S": -0.87}, "mean_basin_volumes_Å3": {"Nb": 12.6, "S": 23.2}}, "ground_state": {"method": "r²SCAN+rVV10", "program": "our DFT code", "energy_above_hull_meV_per_atom": 0, "magnetic_order": "ferromagnetic", "kind_of_order_is_decided_in_this_method": false}, "notes_on_the_results": {"notes": ["The remaining notes are on the crystal's structure and ground state.", "The crystal's relaxation moved far from the starting structure.", "The crystal's relaxation began in space group C222_1 with 12 atoms in the primitive cell, and didn't keep that symmetry, though it ended within 0.03 Å of some that it had lacked.", "The magnetic order is undecided, since the lowest states are too close to rank with confidence."]}, "run_times": {"this_property": ["Our DFT code, r²SCAN+rVV10 single point with Bader charges (12 atoms, 450 k-points, spin-polarised): 2.3 min on 16 vCPUs (AMD EPYC)."]}}